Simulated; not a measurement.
{"molecule": "CuH", "what": "The cross section and rate for the ionisation of copper monohydride by electrons, with its polarisability, in the gas", "formula": "HCu", "about": "Each species is calculated as one molecule in vacuum, in its lowest form found. Molecules are chosen to fill series, and some have never been made.", "series": ["The ions of MH, in the gas", "The ions of CuX, in the gas"], "method": {"structure": "The lowest form found of the neutral, a singlet, from starts that the learned potential OrbMol-v2 proposed. It was relaxed in ωB97X-D3(BJ), in PySCF.", "cross_section": "The binary-encounter-Bethe (BEB) model of Kim and Rudd (Phys. Rev. A 50, 3954), a formula with no fitted constant, on the binding and kinetic energies of Hartree–Fock orbitals from PySCF 2.15.1. Those are in def2-TZVP. The level with the largest share (92%) of the orbital that ωB97X-D3(BJ)'s ion lacks is moved to ωB97M-V's vertical ionisation energy, as is any that lies above that, and the others keep Hartree–Fock's energies, which are often too deep. The rates depend strongly on those levels, so they're rougher than the peak. It's the total over all the ions that a collision gives, but leaves out excitation followed by autoionisation. Orbitals of like energies are listed together. Atoms beyond Ne have that basis uncontracted, and SBKJC core potentials, after Huo and Kim (Chem. Phys. Lett. 319, 576). Ionisation from those cores is left out.", "on_G₀W₀'s_levels": "The same sum, on ωB97X-D3(BJ)'s orbitals in that basis, with their binding energies from PySCF's G₀W₀ (density-fitted, by analytic continuation), and with no level moved. Each estimates a band of the photoelectron spectrum, without spin–orbit coupling, though beyond about 20 eV a real band often breaks up into satellites. Levels that DFT puts deeper than 40 eV only keep DFT's energies, and are marked so. A level's make-up is Löwdin's, in the free atoms' orbitals.", "dipole_and_polarisability": "ωB97M-V without its VV10 term, in PySCF, with all electrons in x2c-TZVPPall and diffuse functions. The polarisability is the electronic part alone, from the dipole in small static fields."}, "checks_against_measurements": ["On 1 measured peak cross section of a transition metal's compound, BEB on Hartree–Fock's levels is off by 0.30 Å² (2.0%), but that is too few to judge. BEB on G₀W₀'s levels is off by 9.7%.", "The rates, and the cross sections away from the peak, aren't checked.", "On 23 measured first photoelectron bands of transition metals' compounds (mostly closed shells), G₀W₀ is off by a mean of 0.25 eV (2.6%) and at most 0.7 eV, which passes the limit of 5% that was set beforehand. Their deeper levels aren't checked.", "On 16 measured polarisabilities (of hydrides, halides, three metallocenes and OsO4), ωB97M-V is off by a mean of 0.31 Å³ (3.6%), which passes the limit of 6% that was set beforehand, as do its trends. It had no case like this one, so this counts as unchecked."], "vertical_ionisation_energy_eV": {"ωB97M-V": 9.39, "PBE0-D3(BJ)": 9.38, "r²SCAN-D4": 9.46, "B2GP-PLYP-D3(BJ)": 9.98, "CCSD(T)": 9.49}, "Hartree–Fock_orbitals_[binding_eV,kinetic_eV,electrons]": [[9.2, 44.3, 2, "moved to the ionisation energy"], [13.6, 255.2, 8], [13.8, 210.1, 2], [92.0, 137.2, 6], [140.7, 72.1, 2]], "BEB_cross_section_Å²": {"10 eV": 0.0752, "12 eV": 0.333, "15 eV": 0.773, "20 eV": 1.55, "30 eV": 2.56, "50 eV": 3.44, "70 eV": 3.74, "100 eV": 3.83, "200 eV": 3.53, "500 eV": 2.5, "1000 eV": 1.68}, "its_peak": {"eV": 102, "Å²": 3.83}, "BEB_rate_coefficient_for_Maxwellian_electrons_m³_per_s": {"kT = 2 eV": {"value": 1.5e-16, "with_the_methods'_highest_and_lowest_ionisation_energies": [1.1e-16, 1.5e-16]}, "kT = 3 eV": {"value": 1.1e-15, "with_the_methods'_highest_and_lowest_ionisation_energies": [8.3e-16, 1.1e-15]}, "kT = 5 eV": {"value": 5.9e-15, "with_the_methods'_highest_and_lowest_ionisation_energies": [5.1e-15, 5.9e-15]}, "kT = 10 eV": {"value": 2.7e-14, "with_the_methods'_highest_and_lowest_ionisation_energies": [2.5e-14, 2.7e-14]}}, "on_G₀W₀'s_levels": {"G₀W₀_levels_[binding_eV,kinetic_eV,electrons,make-up]": [[9.0, 107.2, 2, "36% Cu 3d, 34% Cu 4s"], [10.4, 257.5, 8, "100% Cu 3d"], [11.6, 143.7, 2, "58% Cu 3d, 36% H 1s"], [78.7, 137.0, 6, "100% Cu 3p", "DFT's"], [122.5, 71.9, 2, "100% Cu 3s", "DFT's"]], "BEB_cross_section_Å²": {"10 eV": 0.0656, "12 eV": 0.367, "15 eV": 0.951, "20 eV": 1.76, "30 eV": 2.82, "50 eV": 3.84, "70 eV": 4.26, "100 eV": 4.49, "200 eV": 4.3, "500 eV": 3.12, "1000 eV": 2.1}, "its_peak": {"eV": 120, "Å²": 4.52}, "BEB_rate_coefficient_for_Maxwellian_electrons_m³_per_s": {"kT = 2 eV": 1.7e-16, "kT = 3 eV": 1.2e-15, "kT = 5 eV": 6.8e-15, "kT = 10 eV": 3.1e-14}, "agreement": "Its first level, at 9.04 eV, is 4% below ωB97M-V's vertical ionisation energy. Its peak is 18% above that on Hartree–Fock's levels, and its rate at kT = 3 eV is 15% above theirs."}, "in_ωB97M-V": {"dipole_moment_D": 2.87, "mean_polarisability_Å³": 4.77}, "atoms_in_ωB97X-D3(BJ)_Å": "Cu 0.000 0.000 0.000; H -1.470 0.007 -0.240", "run_times": ["ωB97X-D3(BJ) relaxations of a neutral species, with its vibrations, and its single points in four functionals and with spin–orbit coupling, and its ions at that structure, its Hartree–Fock orbitals and its dipole in small fields, in PySCF (2 atoms): 59 s on 4 vCPUs (AMD EPYC).", "ωB97X-D3(BJ) single points of a neutral and its cation, with the neutral's Hartree–Fock orbitals and G0W0 levels, in PySCF (2 atoms): 15 s on 4 vCPUs (Intel Xeon)."]}